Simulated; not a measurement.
{"formula": "Nb3VO8", "space_group": "Cm", "property": "electric field gradients and quadrupole couplings", "method": {"name": "r²SCAN+U (U = 1 eV on V)", "program": "dft", "known_error": "In our tests on 74 crystals, none a known magnet or with a U, 83 quadrupole couplings lay typically 10% from the measured ones, but small ones can be far off, and in four salts with nearly degenerate d orbitals Fe's Mössbauer splittings were mostly 1.6 to 3 times too large."}, "notes": ["The gradients are for atoms at rest. Vzz is the tensor's principal value of largest size. A coupling is the size of eQVzz/h, for the isotope's tabulated quadrupole moment Q (Stone, IAEA, INDC(NDS)-0833, 2021). A site's number counts its element's sites in the structure's order.", "The gradients are those of the magnetic state, whose order, uneven filling of the orbitals or slight distortion can give a site a gradient or an asymmetry that the structure's symmetry forbids. Where it makes a site's atoms differ, the largest is given. An NQR line leaves out the hyperfine field of that order, which would split it.", "The remaining notes are on the crystal's structure and ground state.", "r²SCAN+U can choose the wrong magnetic order, or give one to a crystal that really has none."], "caution": "Some of these results are doubtful; see the notes after them.", "values": {"sites": {"Nb1": {"Vzz_1e21_V_per_m2": 7.67, "asymmetry": 0.14, "Vzz_axis": "towards a neighbouring O", "isotope": "93Nb", "quadrupole_coupling_size_MHz": 59.4, "highest_NQR_line_MHz": 9.88}, "Nb2": {"Vzz_1e21_V_per_m2": -4.48, "asymmetry": 0.68, "Vzz_axis": "at 37° to its shortest bond (to O)", "isotope": "93Nb", "quadrupole_coupling_size_MHz": 34.7, "highest_NQR_line_MHz": 5.55}, "Nb3": {"Vzz_1e21_V_per_m2": 5.18, "asymmetry": 0.48, "Vzz_axis": "at 70° to its shortest bond (to O)", "isotope": "93Nb", "quadrupole_coupling_size_MHz": 40.1, "highest_NQR_line_MHz": 6.55}, "V": {"Vzz_1e21_V_per_m2": -1.38, "asymmetry": 0.35, "isotope": "51V", "quadrupole_coupling_size_MHz": 1.73, "highest_NQR_line_MHz": 0.367}, "O1": {"Vzz_1e21_V_per_m2": 0.85, "asymmetry": 0.15, "isotope": "17O", "quadrupole_coupling_size_MHz": 0.524, "highest_NQR_line_MHz": 0.157}, "O2": {"Vzz_1e21_V_per_m2": -0.99, "asymmetry": 0.14, "isotope": "17O", "quadrupole_coupling_size_MHz": 0.615, "highest_NQR_line_MHz": 0.184}, "O3": {"Vzz_1e21_V_per_m2": -3.43, "asymmetry": 0.23, "isotope": "17O", "quadrupole_coupling_size_MHz": 2.12, "highest_NQR_line_MHz": 0.63}, "O4": {"Vzz_1e21_V_per_m2": 2.07, "asymmetry": 0.25, "isotope": "17O", "quadrupole_coupling_size_MHz": 1.28, "highest_NQR_line_MHz": 0.381}, "O5": {"Vzz_1e21_V_per_m2": -2.01, "asymmetry": 0.63, "isotope": "17O", "quadrupole_coupling_size_MHz": 1.24, "highest_NQR_line_MHz": 0.35}, "O6": {"Vzz_1e21_V_per_m2": -1.35, "asymmetry": 0.82, "isotope": "17O", "quadrupole_coupling_size_MHz": 0.837, "highest_NQR_line_MHz": 0.228}, "O7": {"Vzz_1e21_V_per_m2": 2.15, "asymmetry": 0.51, "isotope": "17O", "quadrupole_coupling_size_MHz": 1.33, "highest_NQR_line_MHz": 0.381}, "O8": {"Vzz_1e21_V_per_m2": 1.55, "asymmetry": 0.54, "isotope": "17O", "quadrupole_coupling_size_MHz": 0.962, "highest_NQR_line_MHz": 0.274}}}, "structure": {"cell": {"a": 12.444, "b": 3.979, "c": 6.74, "beta": 106.75}, "sites": [["Nb", "2a", 0, 0, 0], ["Nb", "2a", 0.1028, 0, 0.5874], ["Nb", "2a", 0.791, 0, 0.5633], ["V", "2a", 0.6941, 0, 0.9842], ["O", "2a", 0.0404, 0, 0.2999], ["O", "2a", 0.1501, 0, 0.9208], ["O", "2a", 0.2735, 0, 0.607], ["O", "2a", 0.5262, 0, 0.9958], ["O", "2a", 0.6324, 0, 0.6347], ["O", "2a", 0.7554, 0, 0.2881], ["O", "2a", 0.8448, 0, 0.9182], ["O", "2a", 0.9555, 0, 0.6456]], "relaxed_in": "r²SCAN+U (U = 1 eV on V)", "starting_structure": "a calculated one from the Alexandria database"}, "ground_state": {"method": "r²SCAN+U", "program": "dft", "energy_above_hull_meV_per_atom": 54, "magnetic_order": "ferromagnetic"}, "notes_on_the_results": {"notes": ["By Löwdin's projections, Nb1's d orbitals hold 3.08 electrons, and dxy + dx²−y² − (dxz + dyz)/2 − dz² is +0.01, with z along the axis of Vzz; Nb2's d orbitals hold 3.18 electrons, and dxy + dx²−y² − (dxz + dyz)/2 − dz² is −0.12, with z along the axis of Vzz; Nb3's d orbitals hold 3.19 electrons, and dxy + dx²−y² − (dxz + dyz)/2 − dz² is +0.11, with z along the axis of Vzz. These counts move charge from anions to cations, so they compare only between sites with like neighbours, and to about 0.03 electron. A positive imbalance makes Vzz more positive, but uneven p orbitals, which aren't counted, often outweigh it.", "At V, O1, O2, O3, O4, O5, O6, O7 and O8, a coarser mesh of k-points may change the gradient by up to a quarter, or by 0.04 × 10²¹ V/m² where it is small.", "Where the asymmetry is near 1, Vzz's sign and axis say little.", "The remaining notes are on the crystal's structure and ground state.", "The electrons with a U may settle in several states, and this is the lowest that a search found in this cell.", "The crystal comes out as a metal with its U, which suits insulators: a U favours moments, and an order of charges or orbitals that would open a gap can be missed."]}, "run_times": {"this_property": ["r²SCAN+U single point with electric field gradients, 2 runs (24 atoms, spin-polarised): 3.0 min (280 k-points) and 9.2 min (640 k-points) on 16 vCPUs (AMD EPYC).", "r²SCAN+U single point (24 atoms, 280 k-points, spin-polarised): 3.2 min on 16 vCPUs (AMD EPYC).", "Together these used 4.1 vCPU-hours."]}}